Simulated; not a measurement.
{"formula": "EuFe2B6", "space_group": "Immm", "property": "relaxed structure and formation energy", "method": {"name": "r²SCAN", "program": "dft", "known_error": "On magnetic metals in our tests, it missed measured formation enthalpies by 0.08 eV per atom and volumes by 2% on average. Its competing phases and elements may have used any of our builds. Put on one zero, their energies agreed within 0.13 meV per atom in nine of ten, but about one magnetic run in fifty ended in another state."}, "notes": ["A learned potential took the relaxation's first steps, and DFT finished it. No distortion of lower symmetry was looked for, except any that an order of spins or orbitals brings, so the crystal may be unstable against one.", "The hull is built from a list of measured and predicted phases of these elements, in the same method. Most of those were relaxed by a learned potential and then loosely by DFT, which in a few left the potential's cell as it was.", "In our tests the cohesive energies of 22 transition metals missed by 0.4 eV per atom on average, and a compound carries its elements' errors in proportion.", "The states at the Fermi level are averaged over about 0.1 eV.", "A label such as B1 counts that element's sites, in the structure's order.", "Our list of phases has no other structure of this formula, so none was compared.", "A non-collinear magnetic order, of which none was calculated, may be lower.", "r²SCAN can give a metal moments that are too large, or that the real one lacks, and can choose the wrong order."], "values": {"formation_energy_eV_per_atom": -0.386, "energy_above_hull_meV_per_atom": 56, "cohesive_energy_eV_per_atom": 5.79, "band_gap_eV": 0.0, "states_at_fermi_level_per_eV_per_atom": 0.25, "unenhanced_sommerfeld_coefficient_mJ_per_K2_per_mol_of_atoms": 0.6, "density_g_per_cm3": 6.68, "volume_Å3_per_atom": 9.07, "magnetic_order": "antiferromagnetic", "kind_of_order_is_decided_in_this_method": true, "net_moment_μB_per_formula_unit": 0.0, "dimensions_of_bonding": 3, "is_polar": false, "nearest_neighbours_Å": {"B–B": 1.73, "Fe–B": 2.09, "Eu–B": 2.77}, "neighbours": {"Eu": "16 B (4 at 2.77, 8 at 2.80 and 4 at 2.94 Å), 2 Eu at 3.08 Å and 4 Fe at 3.25 Å", "Fe": "10 B (2 at 2.09, 4 at 2.18 and 4 at 2.20 Å), 1 Fe at 2.57 Å and 2 Eu at 3.25 Å [2 more Fe at 3.08 Å]", "B1": "3 B (2 at 1.73 and 1 at 1.79 Å), 4 Fe at 2.20 Å and 2 Eu at 2.77 Å", "B2": "3 B (1 at 1.73 and 2 at 1.79 Å), 3 Fe (1 at 2.09 and 2 at 2.18 Å) and 3 Eu (2 at 2.80 and 1 at 2.94 Å)"}, "lowest_mixture_of_other_formulas": [{"formula": "EuB6", "space_group": "Pm-3m", "share_of_atoms": 0.389, "formation_energy_eV_per_atom": -0.55, "structure_is_from": "the Materials Project"}, {"formula": "Fe2B", "space_group": "I4/mcm", "share_of_atoms": 0.333, "formation_energy_eV_per_atom": -0.243, "structure_is_from": "the Materials Project"}, {"formula": "EuB4", "space_group": "P4/mbm", "share_of_atoms": 0.278, "formation_energy_eV_per_atom": -0.528, "structure_is_by_analogy": true}], "energy_above_that_mixture_meV_per_atom": 56}, "structure": {"cell": {"a": 3.084, "b": 6.388, "c": 8.286}, "sites": [["Eu", "2a", 0, 0, 0], ["Fe", "4j", 0.5, 0, 0.3447], ["B", "4h", 0, 0.1398, 0.5], ["B", "8l", 0, 0.2357, 0.3042]], "relaxed_in": "r²SCAN", "before_relaxation": {"source": "a calculated one, made by putting other elements into a structure from the Materials Project or the Crystallography Open Database and relaxing it with the learned potential PET-OMat", "space_group": "Immm", "cell": {"a": 3.136, "b": 6.253, "c": 8.249}, "sites": [["Eu", "2a", 0, 0, 0], ["Fe", "4j", 0.5, 0, 0.3457], ["B", "4h", 0, 0.1396, 0.5], ["B", "8l", 0, 0.2354, 0.3029]]}}, "notes_on_the_results": {"notes": ["The formation energy is relative to distorted bcc Eu (antiferromagnetic in r²SCAN), ferromagnetic bcc Fe and α-rhombohedral B.", "The relaxed crystal is itself among the listed phases, one from Alexandria.", "r²SCAN puts Eu's filled 4f levels too high, which narrows the gap of a compound of divalent Eu or closes it, and its volume can be 5% too small. It also binds trivalent Eu too weakly, by about 0.6 eV for each Eu atom beyond its usual error, in our test against measurement. r²SCAN puts the magnetic metals Cr, Fe and Co too low in energy beside many of their compounds, so one that has been made can seem unstable, most of all where that element is among its competing phases. In our tests, the formation energies of CoSb, Co₂P, Zr₂Co, HfCo₂, FeGe, FeSi and Cr₃Si lay about 0.1 to 0.2 eV per atom above measured ones, but those of Pt's alloys with Cr or Fe (CrPt₃, FePt, FePt₃ and Fe₃Pt) lay about as far below.", "It has no gap, as the valence and conduction bands overlap, by at least 0.53 eV."]}, "run_times": {"relaxation_and_ground_state": ["The learned potential PET-OMat, first guess at the structure, which DFT may not use (9 atoms): 11 s on 4 vCPUs (AMD EPYC).", "r²SCAN single point, 9 runs (9 atoms, spin-polarised): from 14 s (432 k-points, light settings) to 24 s (384 k-points, light settings) on 4 vCPUs (Intel Xeon), summing to 2.6 min.", "r²SCAN single point, 15 runs (spin-polarised): from 8 s (18 atoms, 216 k-points, light settings) to 21 s (18 atoms, 192 k-points, light settings) on 16 vCPUs (Intel Xeon), summing to 3.3 min.", "r²SCAN relaxation, 5 runs (spin-polarised): from 9 s (9 atoms, 576 k-points, 7 steps) to 66 s (18 atoms, 294 k-points, 8 steps) on 16 vCPUs, summing to 2.9 min.", "r²SCAN single point with band energies, 5 runs (18 atoms, 540 k-points, spin-polarised): from 18 s (bands at 20 k-points) to 64 s (bands at 391 k-points) on 16 vCPUs (Intel Xeon), summing to 3.4 min.", "Together these used 2.7 vCPU-hours."]}}